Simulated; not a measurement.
{"what": "the N 1s, O 1s and Ti 2p XPS lines at a defect", "defect": "a vacancy of Ti", "place": "in the electrode's outer plane at interface 1", "stack": "monoclinic HfO₂(010) between TiN(001) electrodes with 3.7 more O per nm²", "series": ["XPS lines: The electrode's outermost Ti site at interface 1, in a stack of monoclinic HfO₂(010) between TiN(001) electrodes with 3.7 more O per nm², by what takes it", "XPS lines: A vacancy of Ti, in a stack of monoclinic HfO₂(010) between TiN(001) electrodes with 3.7 more O per nm², by its depth"], "model": "The clean cell has 296 atoms and an area of 107 Å², with sides of 10.6 and 10.7 Å. It repeats the electrode and the oxide with no vacuum, so it's a shorted capacitor with two interfaces, whose outer planes of metal are 21.8 Å apart. The electrode is 5 atomic planes of rock-salt TiN(001). It's strained by +2.5% and −3.0% in the plane, to fit the oxide, which has r²SCAN's lattice. The oxide has 4 O atoms beyond its formula for each interface. From interface 1 to 2, its planes of 8 cations have 12, 16, 16, 16, 16, 16, 16 and 12 O atoms before, between and after them. The learned potential PET-MAD annealed its faces from 2200 K, with springs that kept the electrode whole and the layers from mixing. r²SCAN took the lowest of 3 such stacks, tried 14 local disturbances on it (none of the last round lowered it by over 0.06 eV), and relaxed its atoms and period. It is one model, and a real interface has many structures. ", "method": "XPS binding energies by ΔSCF in VASP 6.6.1, with plane waves to 420 eV and PAW potentials, in the meta-GGA r²SCAN, the meta-GGA LAK and the GGA PBEsol, each self-consistent. A binding energy is the total energy with one core electron taken from one atom, less the ground state's, with the atoms held. The valence electrons relax about the hole. The hole is spherical and has no spin, and the other core electrons are frozen, so there are no multiplets, spin–orbit splittings, satellites or widths. The structures were relaxed beforehand in our DFT code's r²SCAN. The runs have the one k-point (¼, ¼, 0), 0.2 eV of Gaussian smearing and no spin. The electron goes to the Fermi level, so the cell stays neutral. The hole's periodic images are removed by this study's own model of a Gaussian charge between grounded plates, with the oxide's calculated optical permittivity. The metal's electrons screen the hole, partly on its own atom, whose gain is counted in the bands within about 1 eV of the Fermi level. Holes are made only in the metal and within about 5.5 Å of it, since in so small a cell a further one and its images can pull the oxide's conduction band down to the Fermi level. The defect has the lowest form that a search found near its site, from starts that were built by rule or proposed by learned potentials. It's named as it was built, and its bonds show what it became. Only a few of the added and near atoms have a hole. Most near ones were picked for a bond to an added atom or for the largest change of their potential in our DFT code, so they aren't typical. The Fermi level sets its charge. Its own images are removed by that model too, with the static permittivity and a charge that is fitted to the far atoms' levels. The PAW files are Hf_sv_GW, N, O and Ti_sv. Where mixing didn't settle, a run went on by direct minimisation, and any error from FEXCP is that first try's.", "known_errors": "Against measurements, this study's HSE06 values (r²SCAN's at metals) were off on average by 0.32 eV (28.4%) in 55 shifts of atoms at interfaces or defects (with the right sign in 50 of the 51 of 0.3 eV or more), 0.33 eV (12.1%) in 16 shifts between layers (with the right sign in 16 of the 16 of 0.3 eV or more) and 0.42 eV (42% of a typical shift of 1 eV) in 38 lines counted from another element's or from a metal's Fermi level. Our marks are 25% with nine right signs in ten for each of the first two groups, and 0.5 eV for the third. By those, the first misses. Without GeO₂'s values, whose miss led us to change Ge's PAW file, the first group was 0.29 eV (26.6%) off, and the first misses. 49 more measured values have no calculated one. A measured peak's assignment to a bonding is itself often inferred, and some were measured on another shell, as Ga's and Ge's 3d. Of the shifts in the first two groups, O's 12 were 0.50 eV (32.1%) off. As a test of the frozen core, HSE06's shifts between gas molecules were set against all-electron ΔSCF in PySCF: N 1s was, on average over 5 shifts, 0.07 eV (2%) off; O 1s was, on average over 15 shifts, 0.02 eV (1%) off; Ti 2p was, in one shift, 0.29 eV (7%) too large. The oxide's binding energies include this model's interface dipole, and are probably too high: against 18 measurements, such stacks' barriers for electrons in our DFT code's HSE06 were 0.8 eV off on average (25%) with oxidised interfaces and 1.3 eV (42%) with stoichiometric ones, mostly too low. In r²SCAN, in two stacks on Ru, a 4 × 4 mesh of k-points lowered the metal's line by 0.12 to 0.13 eV, which can be most of a metal atom's shift, and six of the oxide's by up to 0.06 eV (6% of a shift of 1 eV). In four stacks, twice the area moved eight of the oxide's lines by −0.07 to +0.12 eV. It raised most those whose hole draws part of an electron into the oxide, as happens where the barrier is low. ", "notes": ["With the defect, Ti111 lies 1.6 Å from its own site in the clean stack; 4 bonds beyond the defect's own atoms have formed or broken, so the changes include a rearrangement of the stack."], "conventions": "A shift is positive where the binding energy is higher, and counts from a layer's mean line in the clean stack: N 1s and Ti 2p from that of the electrode and O 1s from that of the monoclinic HfO₂(010). A mean line is that of the layer's regular inner atoms, with their mean initial state and the mean screening of up to three of them. In the oxide they are those 3 to 5.5 Å from the metal, which screens them more than it would a thick film, and so unevenly that this zero is uncertain by a few tenths of an eV. A shift's initial-state part is that of the core's Kohn–Sham level in the ground state, and its final-state part is the rest, which comes from how the hole is screened. Each binding energy is calculated as a difference from the same line in a gas, and put on an absolute scale by the measured N 1s at 405.56 eV in NH₃ (as given in Huang, J. Chem. Theory Comput., 20, 7990, 2024), O 1s at 539.9 eV in H₂O (as given in Huang, J. Chem. Theory Comput., 20, 7990, 2024) and Ti 2p₃/₂ at 465.4 eV in TiCl₄ (as given in Kahk, Faraday Discuss., 236, 364, 2022). A shift uses no measured value. Bader charges are our DFT code's, in r²SCAN, without the hole. Atoms keep their numbers in the clean stack. A depth counts from the plane that divides two layers, which an interface's own atoms can lie on either side of. Added atoms follow the last. A change is an atom's binding energy with the defect, less its own in the clean stack. Places in Å count from the defect's centre, with z across the layers.", "mean_lines_of_the_clean_stack": [{"line": "Ti 2p", "layer": "electrode", "inner_atoms": 12, "of_which_a_hole_counts_in_the_mean": 1, "shift_eV": "the zero", "Ti 2p₃/₂ binding energy from the Fermi level, eV": {"r²SCAN": 454.97, "LAK": 454.84, "PBEsol": 455.43}, "standard_deviation_of_their_initial_state_shifts_in_PBEsol_eV": 0.02}, {"line": "N 1s", "layer": "electrode", "inner_atoms": 12, "of_which_a_hole_counts_in_the_mean": 1, "shift_eV": "the zero", "N 1s binding energy from the Fermi level, eV": {"r²SCAN": 397.16, "LAK": 397.1, "PBEsol": 397.37}, "standard_deviation_of_their_initial_state_shifts_in_PBEsol_eV": 0.01}, {"line": "O 1s", "layer": "monoclinic HfO₂(010)", "inner_atoms": 32, "of_which_a_hole_counts_in_the_mean": 3, "shift_eV": "the zero", "O 1s binding energy from the Fermi level, eV": {"r²SCAN": 530.87, "LAK": 530.89, "PBEsol": 530.91}, "standard_deviation_of_their_initial_state_shifts_in_PBEsol_eV": 0.19, "part of the line that is screening by the other layers, in the continuum model, eV": -0.27}], "the_same_atoms_in_the_clean_stack": [{"atom": "N88", "place": "2.1 Å into the electrode from the electrode's outer plane at interface 1", "bonds_angstrom": {"Ti92": 2.094, "Ti87": 2.098, "Ti95": 2.126, "Ti91": 2.13, "Ti70": 2.134, "Ti118": 2.154}, "bader_charge": -1.81, "N 1s shift, eV": {"r²SCAN": -0.01, "LAK": -0.01, "PBEsol": 0.0}, "parts_of_PBEsol's_shift_eV": {"initial_state": -0.03, "final_state": 0.03}, "N 1s binding energy from the Fermi level, eV": {"r²SCAN": 397.15, "LAK": 397.08, "PBEsol": 397.38}}, {"atom": "O123", "place": "2.0 Å into the monoclinic HfO₂(010) from the electrode's outer plane at interface 1", "bonds_angstrom": {"Ti118": 1.978, "Hf130": 2.046, "Hf135": 2.204}, "bond_angles_degrees": [104, 112, 139], "bader_charge": -1.32, "O 1s shift, eV": {"r²SCAN": -0.47, "LAK": -0.45, "PBEsol": -0.47}, "parts_of_PBEsol's_shift_eV": {"initial_state": 0.02, "final_state": -0.49}, "O 1s binding energy from the Fermi level, eV": {"r²SCAN": 530.4, "LAK": 530.44, "PBEsol": 530.44}, "its_gain_of_electrons_with_the_hole_in_r²SCAN": 0.0}, {"atom": "Ti111", "place": "in the electrode's outer plane at interface 1", "bonds_angstrom": {"O128": 1.931, "N100": 2.069, "N107": 2.085, "N106": 2.116, "N79": 2.15, "N99": 2.178}, "bader_charge": 2.03, "Ti 2p shift, eV": {"r²SCAN": 0.81, "LAK": 0.86, "PBEsol": 0.66}, "parts_of_PBEsol's_shift_eV": {"initial_state": 0.62, "final_state": 0.04}, "Ti 2p₃/₂ binding energy from the Fermi level, eV": {"r²SCAN": 455.77, "LAK": 455.69, "PBEsol": 456.09}}], "with_the_defect": [{"place": "in the electrode's outer plane at interface 1", "new_bonds_angstrom": {"Ti111–O123": 1.87}, "broken_bonds_angstrom": {"N79–Ti111": 3.43, "N99–Ti111": 3.59, "N100–Ti111": 3.54, "Hf130–O149": 3.2}, "atoms_with_a_hole": [{"atom": "N88", "which": "2.3 Å from the defect's centre", "place": "2.2 Å into the electrode from the electrode's outer plane at interface 1", "bonds_angstrom": {"Ti87": 2.041, "Ti92": 2.057, "Ti95": 2.08, "Ti70": 2.09, "Ti91": 2.098}, "bader_charge": -1.69, "N 1s shift, eV": {"r²SCAN": -0.57, "LAK": -0.59, "PBEsol": -0.55}, "parts_of_PBEsol's_shift_eV": {"initial_state": -0.52, "final_state": -0.03}, "N 1s binding energy from the Fermi level, eV": {"r²SCAN": 396.59, "LAK": 396.51, "PBEsol": 396.83}, "change_eV": {"r²SCAN": -0.56, "LAK": -0.58, "PBEsol": -0.55}, "parts_of_PBEsol's_change_eV": {"initial_state": -0.49, "final_state": -0.06}}, {"atom": "O123", "which": "2.0 Å from the defect's centre", "place": "2.1 Å into the monoclinic HfO₂(010) from the electrode's outer plane at interface 1", "bonds_angstrom": {"Ti111": 1.869, "Hf130": 2.069, "Hf135": 2.274}, "bond_angles_degrees": [104, 125, 130], "bader_charge": -1.32, "O 1s shift, eV": {"r²SCAN": 0.01, "LAK": 0.05, "PBEsol": -0.03}, "parts_of_PBEsol's_shift_eV": {"initial_state": 0.36, "final_state": -0.39}, "O 1s binding energy from the Fermi level, eV": {"r²SCAN": 530.89, "LAK": 530.94, "PBEsol": 530.88}, "its_gain_of_electrons_with_the_hole_in_r²SCAN": 0.0, "change_eV": {"r²SCAN": 0.49, "LAK": 0.5, "PBEsol": 0.44}, "parts_of_PBEsol's_change_eV": {"initial_state": 0.35, "final_state": 0.09}}, {"atom": "Ti111", "which": "1.8 Å from the defect's centre", "place": "0.9 Å outside the electrode's outer plane at interface 1", "bonds_angstrom": {"N107": 1.862, "N106": 1.864, "O123": 1.869, "O128": 1.872}, "bader_charge": 2.14, "Ti 2p shift, eV": {"r²SCAN": 1.04, "LAK": 1.1, "PBEsol": 0.81}, "parts_of_PBEsol's_shift_eV": {"initial_state": 0.3, "final_state": 0.51}, "Ti 2p₃/₂ binding energy from the Fermi level, eV": {"r²SCAN": 456.01, "LAK": 455.93, "PBEsol": 456.24}, "change_eV": {"r²SCAN": 0.24, "LAK": 0.24, "PBEsol": 0.15}, "parts_of_PBEsol's_change_eV": {"initial_state": -0.32, "final_state": 0.47}}], "near_atoms_angstrom": {"Ti111": [-1.0, 1.27, 0.84], "O123": [0.06, 0.29, 2.02], "N102": [2.08, -0.5, -0.18], "N107": [-2.18, 0.23, -0.15], "N106": [0.28, 2.18, -0.17], "N88": [-0.07, -0.07, -2.27], "N116": [-0.38, -2.29, -0.03], "Ti105": [2.31, 1.6, 0.02], "Ti87": [1.93, -0.46, -2.13], "Ti119": [-2.31, -1.83, 0.0], "Ti91": [0.18, 2.01, -2.18], "Ti92": [-2.08, 0.37, -2.17], "Ti95": [-0.38, -2.12, -2.17], "Ti114": [1.63, -2.6, -0.04], "Hf130": [-0.3, -1.66, 2.6], "N75": [2.28, 1.61, -2.15], "O292": [-2.24, -1.96, 1.98]}, "PBEsol's initial-state changes of the near atoms' lines, with no hole, eV": {"Ti111 2p": -0.32, "O123 1s": 0.35, "N102 1s": -0.43, "N107 1s": -0.68, "N106 1s": -0.7, "N88 1s": -0.49, "N116 1s": -0.37, "Ti105 2p": 0.14, "Ti87 2p": 0.07, "Ti119 2p": -0.22, "Ti91 2p": 0.16, "Ti92 2p": 0.16, "Ti95 2p": 0.08, "Ti114 2p": -0.05, "Hf130 4f": 0.02, "N75 1s": -0.03, "O292 1s": 0.06}}], "agreement_of_the_functionals_on_the_changes": {"margin": 0.1, "all methods": {"on_each_atom's_sign": {"agree": 3, "disagree": 0}, "on_each_pair's_order": {"agree": 3, "disagree": 0}}, "LAK against r²SCAN": {"on_each_atom's_sign": {"agree": 3, "disagree": 0}, "on_each_pair's_order": {"agree": 3, "disagree": 0}, "mean_difference": -0.00333, "mean_absolute_difference_as_percent_of_the_mean_size": 2.3, "mean_absolute_difference_in_changes_between_atoms_as_percent_of_their_mean_size": 2.9}, "PBEsol against r²SCAN": {"on_each_atom's_sign": {"agree": 3, "disagree": 0}, "on_each_pair's_order": {"agree": 3, "disagree": 0}, "mean_difference": -0.0433, "mean_absolute_difference_as_percent_of_the_mean_size": 11.6, "mean_absolute_difference_in_changes_between_atoms_as_percent_of_their_mean_size": 9.5}}, "median minutes for one hole on 32 CPUs, with each functional starting from the last one's orbitals": {"PBEsol": 13.2, "r²SCAN": 9.7, "LAK": 16.6}, "run_times": ["single points of the ground state in VASP, in PBEsol, then r²SCAN, then LAK, 2 runs (295 to 296 atoms): 2,872 to 3,055 s each on 32 vCPUs (AMD EPYC).", "single points with a core hole in VASP, in PBEsol, then r²SCAN, then LAK, 11 runs (295 to 296 atoms): 1,649 to 4,512 s each on 32 vCPUs (AMD EPYC, Intel Xeon)."]}